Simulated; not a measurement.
{"formula": "BiPtGaO6", "space_group": "P-31c", "property": "optical response and colour of a metal", "method": {"name": "r²SCAN", "program": "dft", "known_error": "In our tests on 21 metals, its reflectance near 633 nm missed the measured one by 4 percentage points in the median, but by 19 to 28 in copper, TiN and AuAl₂, and in an earlier test by 38 in VN."}, "notes": ["The spectrum is that of independent particles, without local fields or spin–orbit coupling. The free electrons' damping isn't calculated, but taken as 0.1 eV. The transitions between bands are smeared by 0.1 eV, and their lifetimes, which would smooth peaks and dips, are left out.", "A reflectance is a flat surface's at normal incidence, and the colour is that of its mirror reflection in daylight. They and ε are means over polarisations. The film is free-standing and has that mean ε, and the sunlight is AM1.5G. The sphere is far smaller than the wavelength, and a value for a range is a mean over photon energy. The dip is the lowest clear local minimum from 390 to 750 nm, and its place is only rough."], "caution": "Some of these results are doubtful; see the notes after them.", "values": {"unscreened_plasma_energy_of_free_electrons_eV": null, "polarisation_of_plasmon_and_onset": "none, as they are those of the mean ε", "lowest_plasmon_eV": null, "interband_onset_eV": 0.49, "reflectance_percent": {"450 nm": 21, "550 nm": 18, "633 nm": 18, "650 nm": 19}, "permittivity_at_633_nm": {"ε1": 3.5, "ε2": 3.4}, "dip_in_reflectance": {"wavelength_nm": 590, "reflectance_percent": 17}, "interband_ε2": {"0.5 eV": 1.2, "0.75 eV": 6.4, "1 eV": 7.4, "1.25 eV": 12, "1.5 eV": 9.5, "2 eV": 3.2, "3 eV": 4.2, "5 eV": 5.8}, "colour_CIELAB": {"L*": 50, "a*": -1, "b*": -5, "C*": 6}, "sunlight_absorbed_by_an_opaque_piece_percent": 72, "daylight_through_a_10_nm_film_percent": 72, "width_of_hyperbolic_range_eV": 0.0, "absorption_of_a_small_sphere_in_water_um2_per_um3": {"400 to 700 nm": 10, "700 to 1350 nm": 8.8}, "mean_interband_ε2_from_800_to_2500_nm": 7.9}, "structure": {"cell": {"a": 5.127, "c": 9.09}, "sites": [["Bi", "2b", 0, 0, 0], ["Pt", "2c", "1/3", "2/3", 0.25], ["Ga", "2d", "2/3", "1/3", 0.25], ["O", "12i", -0.0034, 0.3525, 0.1319]], "relaxed_in": "r²SCAN", "starting_structure": "a calculated one from the Alexandria database"}, "ground_state": {"method": "r²SCAN", "program": "dft", "energy_above_hull_meV_per_atom": 87, "magnetic_order": "none"}, "notes_on_the_results": {"notes": ["In this method it is a semimetal, whose few free carriers depend on how the Fermi level is smeared. Their plasma energy comes out about 1.2 eV, which is too rough to count as a value, and the plasmon gets none either.", "Up to 8 eV, the mean ε₂ of the transitions between bands has local peaks of 13 at 1.3 eV and 7.4 at 5.3 eV. It first reaches 1 at 0.49 eV.", "Between 0.5 and 5 eV, a small sphere of it in water absorbs with its most prominent peak at 1.64 eV, where its cross-section for each volume is 18 μm² per μm³ and ε is 0.43 + 5.7i for the polarisation that absorbs most. By 5 eV that cross-section has risen further, to 27. The sphere's plasmon needs ε₁ near −3.5 and a small ε₂.", "From 1.51 eV to 1.60 eV, ε₁ is negative for one polarisation and positive for another. But to count as hyperbolic it has to be larger in size than ε₂ in both, and no such range is 0.05 eV wide. Within that stretch it comes nearest at 1.56 eV, where ε is −0.23 + 8.0i across c and 4.7 + 7.8i along c.", "The remaining notes are on the crystal's structure and ground state.", "Spin–orbit coupling takes the ground state's density of states at the Fermi level from 0.14 to 0.17 per eV per atom."]}, "run_times": {"this_property": ["r²SCAN single point with independent-particle optics (18 atoms, 405 k-points, 161 bands, k·p interpolation between the k-points): 50 s on 16 vCPUs (AMD EPYC)."]}}